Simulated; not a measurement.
{"formula": "ZrBi3", "space_group": "Cmcm", "property": "relaxed structure and formation energy", "method": {"name": "r²SCAN+rVV10", "program": "dft"}, "notes": ["The hull is built from a list of measured and predicted phases of these elements, in the same method. Most of those were relaxed by a learned potential and then loosely by DFT, which in a few left the potential's cell as it was.", "In our tests the cohesive energies of 22 transition metals missed by 0.4 eV per atom on average, and a compound carries its elements' errors in proportion.", "Without spin–orbit coupling, which lowers free atoms of Tl, Pb, Bi and Po, the cohesive energy is too high.", "The states at the Fermi level are averaged over about 0.1 eV.", "A label such as Bi1 counts that element's sites, in the structure's order.", "Our list of phases has no other structure of this formula, so none was compared."], "values": {"formation_energy_eV_per_atom": -0.237, "energy_above_hull_meV_per_atom": 53, "cohesive_energy_eV_per_atom": 3.64, "band_gap_eV": 0.0, "states_at_fermi_level_per_eV_per_atom": 0.44, "unenhanced_sommerfeld_coefficient_mJ_per_K2_per_mol_of_atoms": 1.05, "density_g_per_cm3": 10.73, "volume_Å3_per_atom": 27.78, "magnetic_order": "none", "formation_energy_with_spin_orbit_eV_per_atom": -0.21, "band_gap_with_spin_orbit_eV": 0.0, "states_at_fermi_level_with_spin_orbit_per_eV_per_atom": 0.56, "dimensions_of_bonding": 3, "is_polar": false, "nearest_neighbours_Å": {"Zr–Bi": 3.05, "Bi–Bi": 3.07}, "neighbours": {"Zr": "9 Bi (2 at 3.05, 2 at 3.14 and 5 at 3.16 Å)", "Bi1": "3 Zr (2 at 3.05 and 1 at 3.16 Å) and 4 Bi at 3.55 Å", "Bi2": "5 Bi (1 at 3.07, 2 at 3.22 and 2 at 3.55 Å) and 3 Zr (1 at 3.14 and 2 at 3.16 Å)"}, "lowest_mixture_of_other_formulas": [{"formula": "ZrBi2", "space_group": "Pnnm", "share_of_atoms": 0.75, "formation_energy_eV_per_atom": -0.387, "structure_is_from": "the Materials Project"}, {"formula": "Bi", "share_of_atoms": 0.25}], "energy_above_that_mixture_meV_per_atom": 53}, "structure": {"cell": {"a": 4.102, "b": 10.854, "c": 9.984}, "sites": [["Zr", "4c", 0, 0.2277, 0.25], ["Bi", "4c", 0, 0.9362, 0.25], ["Bi", "8f", 0, 0.3612, 0.5289]], "relaxed_in": "r²SCAN+rVV10", "before_relaxation": {"source": "a calculated one from the Alexandria database", "space_group": "Cmcm", "cell": {"a": 4.111, "b": 11.022, "c": 10.097}, "sites": [["Zr", "4c", 0, 0.2288, 0.25], ["Bi", "4c", 0, 0.9378, 0.25], ["Bi", "8f", 0, 0.3611, 0.5288]]}}, "notes_on_the_results": {"notes": ["DFT reaches this structure both by itself and after a learned potential has taken the relaxation's first steps. No distortion of lower symmetry was looked for, except any that an order of spins or orbitals brings, so the crystal may be unstable against one.", "The values with spin–orbit coupling rest on a further run, with no atom moved. All the others leave it out. In our tests on four compounds of Pb, formation energies lay 0.12 eV per atom below measured enthalpies on average without the coupling, and 0.03 below with it. The coupling's change in the states at the Fermi level is only rough, above all near a band's edge, since its tetrahedra aren't corrected for the bands' curvature.", "The formation energy is relative to ω-Zr (lower in r²SCAN+rVV10 than its usual form) and rhombohedral Bi.", "No lower state came from starting with parallel or opposed spins."], "on_the_method": {"known_error": "On compounds with a large volume per atom in our tests, it missed measured formation enthalpies by 0.06 eV per atom and volumes by 1.7% on average. Its competing phases and elements may have used any of our builds. Put on one zero, their energies agreed within 0.13 meV per atom in nine of ten, but about one magnetic run in fifty ended in another state."}}, "run_times": {"relaxation_and_ground_state": ["The learned potential PET-MAD, first guess at the structure, which DFT may not use (8 atoms): 16 s on 4 vCPUs (AMD EPYC).", "r²SCAN+rVV10 single point, 7 runs (8 atoms): from 5 s (180 k-points, light settings) to 23 s (180 k-points, spin-polarised, light settings) on 4 vCPUs (AMD EPYC), summing to 93 s.", "r²SCAN+rVV10 single point, 5 runs: from 8 s (8 atoms, 432 k-points) to 14 s (16 atoms, 96 k-points, spin-polarised, light settings) on 16 vCPUs (AMD EPYC), summing to 53 s.", "r²SCAN+rVV10 relaxation, 2 runs (8 atoms): 10 s (432 k-points, 6 steps) and 16 s (180 k-points, 9 steps) on 16 vCPUs (AMD EPYC).", "r²SCAN+rVV10 relaxation (8 atoms, 80 k-points, 6 steps): 14 s on 4 vCPUs (AMD EPYC).", "r²SCAN+rVV10 single point with band energies (8 atoms, 192 k-points, bands at 187 k-points): 13 s on 16 vCPUs (AMD EPYC).", "r²SCAN+rVV10 single point with density of states (8 atoms, 96 k-points, 768-point k-mesh for the density of states): 11 s on 16 vCPUs (AMD EPYC).", "r²SCAN+rVV10+SOC single point with density of states (8 atoms, 96 k-points, 768-point k-mesh for the density of states): 22 s on 16 vCPUs (AMD EPYC).", "Together these used 42 vCPU-minutes."]}}